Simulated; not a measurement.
{"formula": "Mg3Pd2PtIn3", "space_group": "P-62m", "property": "Bader charges", "method": {"name": "r²SCAN, with Bader's analysis of the density", "program": "our DFT code", "known_error": "In our tests on over 100 crystals, our DFT code's and VASP's mean charges of an element differed by 0.01 e in the median, and by about 0.3 e at most, in perchlorates, where our DFT code's match a calculation with all the electrons."}, "notes": ["A Bader charge is not an oxidation state: in a salt it's usually smaller, and in an alloy it also counts how the atoms share the space.", "Our own script averages the atoms' charges, and gives any maximum of the density on a bond between two like atoms of a non-metal or metalloid to those atoms.", "Electrons between the atoms, as in an electride, count as an atom's unless the density has a maximum there.", "The values leave out spin–orbit coupling."], "values": {"mean_charges_e": {"Mg": 1.58, "Pd": -1.2, "Pt": -2.38, "In": 0.01}, "mean_basin_volumes_Å3": {"Mg": 6.0, "Pd": 24.3, "Pt": 31.3, "In": 22.4}}, "structure": {"cell": {"a": 7.586, "c": 3.313}, "sites": [["Mg", "3f", 0.274, 0, 0], ["Pd", "2c", "1/3", "2/3", 0], ["Pt", "1b", 0, 0, 0.5], ["In", "3g", 0.6198, 0, 0.5]], "relaxed_in": "r²SCAN", "starting_structure": "a calculated one from the Alexandria database"}, "ground_state": {"method": "r²SCAN", "program": "our DFT code", "energy_above_hull_meV_per_atom": 41, "magnetic_order": "none"}, "run_times": {"this_property": ["Our DFT code, r²SCAN single point with Bader charges (9 atoms, 735 k-points): 32 s on 4 vCPUs (AMD EPYC)."]}}